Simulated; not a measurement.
{"material": "amorphous Ta₇₀Y₁₇Ti₈Si₅ oxide", "family": "amorphous high-κ oxides", "design": {"base": "Ta", "second": "Y", "second_percent": 17, "third": "Si", "third_percent": 5, "fourth": "Ti", "fourth_percent": 8, "nitrogen": 0}, "nominal_atomic_percent": {"O": 69.37, "Si": 1.53, "Ta": 21.44, "Ti": 2.45, "Y": 5.21}, "method": "One cell of this glass, which learned potentials quenched from the melt and DFT then relaxed. One cell's values scatter about the glass's. Springs kept the hot anions from pairing. So fast a quench leaves more disorder than a real glass has, and the composition may really crystallise or unmix. VASP then calculated the cells in r²SCAN+rVV10 at one k-point, without spin. A cell counts as relaxed if no force is over 0.15 eV/Å. A learned potential proposes how the ions follow a strain or a field, and directions in which it slides are pinned. That can leave one cell's modulus a fifth too high. The moduli are Voigt's averages, an upper bound. Neighbours are counted within 1.32 times the cation's usual distance to its three nearest anions, and their means are over the cations. The mean bond length averages each kind of bond's median. The formation energy is from the elements' crystals and molecules, whose runs had their own cutoff and k-meshes, with no correction. The electrons' responses are plain r²SCAN's. The spectrum is of independent electrons on a finer mesh, with the empty bands raised by HSE06's shift. Tauc's line is fitted where α is 30,000 to 200,000 per cm, and no gap is given where it ends well below the cells' lowest transitions. The index is at 633 nm, from ε∞ in a finite field, with that spectrum's dispersion.", "check_against_measurements": {"summary": "Against measurements on dense films and bulk glasses of oxides and oxynitrides, this method's mean error, and its root-mean-square error in a change, were: density 1% low and 5% (45 cases); Young's modulus 18% low and 21% (29 cases); index 1% high and 3% (34 cases); dielectric constant κ 3% low and 37% (76 cases); Tauc gap 13% low and 23% (31 cases, and 1 with no value). Over amorphous materials of all sorts, they were 1% high and 2% for 50 bond lengths, and 1% high and 13% for 53 coordination numbers. No formation energy or thermal conductivity was compared.", "properties": {"density": {"bar": "met", "least_change_taken_as_resolved": "12%"}, "Young's modulus": {"bar": "missed, with an error in a change of 21% (23% among films), against a bar of 11% and 64% for predicting no change", "least_change_taken_as_resolved": "26%"}, "refractive index": {"bar": "missed, with an error in a change of 4.1% among films, against a bar of 3.5% and 19% for predicting no change", "least_change_taken_as_resolved": "7%"}, "dielectric constant κ": {"bar": "missed, with an error in a change of 37% (45% among films), against a bar of 15% and 90% for predicting no change", "least_change_taken_as_resolved": "57%"}, "Tauc gap": {"bar": "missed, with an error in a change of 23%, against a bar of 9% and 39% for predicting no change", "least_change_taken_as_resolved": "26%"}, "mean bond length": {"bar": "missed, with an error in a change of 2.7% among films, against a bar of 2% and 22% for predicting no change", "least_change_taken_as_resolved": "4%"}, "mean coordination number": {"bar": "missed, with an error in a change of 13% (15% among films), against a bar of 10% and 69% for predicting no change", "least_change_taken_as_resolved": "17%"}}}, "atoms_in_the_cell": {"O": 68, "Si": 1, "Ta": 21, "Ti": 3, "Y": 5}, "density_g_per_cm3": 6.566, "youngs_modulus_gpa": 76.589, "mean_coordination": 5.533, "mean_bond_length_angstrom": 2.012, "formation_energy_ev_per_atom": -3.157, "static_dielectric_constant": 15.533, "refractive_index": 2.013, "tauc_gap_ev": 4.721, "bulk_modulus_gpa": 55.926, "shear_modulus_gpa": 30.111, "electronic_dielectric_constant": 3.9, "hse06_gap_between_levels_at_gamma_ev": 4.737, "failures": [], "structure_from_the_learned_potential": {"cubic_cell_side_angstrom": 11.218, "positions_angstrom": {"O": [[9.833, 9.406, 4.255], [2.517, 4.217, 0.944], [7.648, 6.29, 1.589], [10.076, 2.48, 4.352], [10.936, 3.862, 1.957], [4.927, 2.689, 0.476], [6.753, 5.393, 6.273], [4.16, 9.922, 5.474], [2.411, 4.897, 9.697], [1.225, 7.162, 0.047], [3.132, 2.934, 6.418], [6.594, 2.786, 7.703], [10.439, 6.757, 5.206], [9.34, 0.427, 1.774], [8.093, 8.665, 1.998], [0.776, 0.092, 8.601], [3.089, 5.77, 4.849], [6.705, 10.181, 6.521], [6.208, 6.182, 8.982], [6.792, 3.289, 2.252], [6.341, 0.702, 1.86], [8.873, 6.734, 7.474], [8.345, 2.757, 11.019], [0.977, 10.161, 5.344], [10.931, 5.949, 9.228], [5.567, 6.439, 3.553], [1.463, 7.577, 4.469], [9.666, 5.579, 0.214], [10.226, 8.898, 0.222], [0.545, 4.515, 4.738], [7.985, 4.452, 8.959], [2.463, 2.138, 8.923], [7.85, 7.776, 5.109], [4.588, 3.769, 9.089], [5.77, 9.118, 3.209], [5.828, 8.931, 9.115], [0.787, 9.362, 2.578], [5.081, 4.041, 4.765], [10.504, 7.136, 2.242], [4.355, 5.081, 7.116], [4.603, 1.953, 2.993], [0.388, 8.69, 7.769], [11.13, 1.276, 6.597], [7.239, 0.785, 8.989], [5.361, 1.394, 5.541], [4.936, 0.021, 7.979], [9.484, 10.115, 6.715], [4.989, 7.521, 6.376], [8.137, 1.258, 6.155], [3.606, 7.41, 9.722], [7.576, 10.68, 3.928], [1.762, 9.937, 10.839], [1.884, 5.818, 7.184], [2.367, 3.28, 3.62], [9.281, 4.221, 6.378], [5.5, 8.078, 0.725], [7.441, 10.33, 0.014], [8.332, 7.434, 10.241], [3.168, 10.442, 2.686], [8.577, 5.162, 3.885], [0.196, 2.79, 10.342], [4.749, 11.096, 10.662], [2.916, 0.86, 4.702], [3.102, 9.316, 7.998], [9.649, 2.265, 8.355], [0.826, 1.196, 2.971], [4.975, 5.623, 0.071], [0.852, 3.61, 7.684]], "Si": [[5.711, 2.228, 1.832]], "Ta": [[6.357, 0.94, 7.03], [3.796, 2.676, 4.648], [2.758, 4.0, 7.945], [1.776, 10.979, 3.711], [5.307, 7.361, 10.174], [0.459, 3.069, 3.43], [0.109, 10.32, 7.015], [10.996, 8.032, 3.818], [4.709, 9.285, 7.042], [9.093, 7.334, 0.799], [6.043, 4.625, 7.942], [4.877, 5.911, 5.244], [9.624, 2.35, 6.185], [7.876, 10.731, 1.85], [3.92, 4.166, 10.997], [9.083, 6.057, 9.126], [0.465, 2.075, 8.697], [8.196, 9.592, 5.331], [8.658, 5.867, 5.537], [0.804, 8.848, 0.691], [6.336, 7.66, 2.337]], "Ti": [[8.101, 2.5, 9.366], [6.239, 10.642, 9.922], [1.331, 5.969, 5.427]], "Y": [[8.591, 4.167, 1.762], [4.996, 11.036, 3.768], [0.616, 4.793, 11.199], [1.609, 7.249, 8.868], [3.013, 11.126, 9.351]]}}, "structure_relaxed_by_dft": {"cubic_cell_side_angstrom": 11.165, "positions_angstrom": {"O": [[9.713, 9.388, 4.154], [2.541, 4.32, 1.02], [7.616, 6.279, 1.634], [9.973, 2.458, 4.299], [10.885, 3.838, 1.935], [4.866, 2.672, 0.463], [6.732, 5.396, 6.241], [3.97, 9.859, 5.4], [2.403, 4.843, 9.696], [1.259, 7.109, 0.072], [3.188, 2.929, 6.438], [6.58, 2.782, 7.619], [10.395, 6.779, 5.2], [9.324, 0.469, 1.738], [8.01, 8.646, 1.961], [0.752, 0.092, 8.542], [3.077, 5.601, 4.841], [6.579, 10.115, 6.413], [6.348, 6.187, 8.952], [6.732, 3.276, 2.248], [6.295, 0.692, 1.795], [8.833, 6.698, 7.461], [8.289, 2.701, 10.989], [0.857, 9.981, 5.259], [10.866, 5.944, 9.22], [5.447, 6.356, 3.458], [1.538, 7.505, 4.488], [9.589, 5.559, 0.238], [10.218, 8.881, 0.252], [0.499, 4.484, 4.727], [7.979, 4.387, 8.938], [2.461, 2.142, 8.911], [7.798, 7.726, 5.09], [4.617, 3.81, 9.077], [5.737, 8.999, 3.294], [5.795, 8.895, 9.014], [0.854, 9.333, 2.594], [5.146, 3.981, 4.756], [10.499, 7.167, 2.286], [4.361, 5.098, 7.104], [4.561, 1.918, 2.984], [0.333, 8.638, 7.741], [11.084, 1.241, 6.502], [7.184, 0.767, 8.899], [5.322, 1.387, 5.494], [4.866, 0.014, 7.897], [9.38, 10.036, 6.678], [4.959, 7.495, 6.279], [8.091, 1.176, 6.088], [3.657, 7.249, 9.57], [7.497, 10.684, 3.862], [1.781, 9.84, 10.745], [1.9, 5.802, 7.19], [2.344, 3.248, 3.607], [9.232, 4.184, 6.352], [5.421, 8.144, 0.682], [7.446, 10.286, 11.135], [8.312, 7.464, 10.238], [3.194, 10.467, 2.646], [8.554, 5.147, 3.876], [0.174, 2.803, 10.304], [4.739, 11.061, 10.596], [2.852, 0.887, 4.768], [3.045, 9.238, 7.972], [9.607, 2.204, 8.296], [0.815, 1.156, 2.984], [5.051, 5.629, 0.11], [0.853, 3.591, 7.614]], "Si": [[5.656, 2.21, 1.816]], "Ta": [[6.321, 0.93, 6.984], [3.791, 2.667, 4.645], [2.76, 4.024, 7.917], [1.806, 10.921, 3.728], [5.338, 7.331, 10.1], [0.441, 3.041, 3.42], [0.06, 10.26, 6.972], [11.017, 8.073, 3.87], [4.624, 9.245, 6.949], [9.079, 7.333, 0.849], [6.048, 4.616, 7.926], [4.883, 5.844, 5.198], [9.558, 2.313, 6.142], [7.859, 10.711, 1.817], [3.919, 4.211, 10.989], [9.012, 6.044, 9.135], [0.471, 2.079, 8.665], [8.125, 9.553, 5.257], [8.634, 5.859, 5.533], [0.846, 8.796, 0.719], [6.245, 7.607, 2.279]], "Ti": [[8.07, 2.464, 9.333], [6.219, 10.572, 9.859], [1.353, 5.913, 5.415]], "Y": [[8.544, 4.146, 1.806], [5.021, 10.965, 3.773], [0.613, 4.792, 0.024], [1.595, 7.26, 8.852], [2.997, 11.088, 9.304]]}}, "run_times": ["melt and quench on the learned potential PET-MAD-S 1.6 (with VASP's single points, to correct its pressure), 6 runs (98 to 101 atoms): 6,809 to 7,382 s each on 4 vCPUs (AMD EPYC).", "r²SCAN+rVV10 relaxation in VASP, 6 runs (98 to 101 atoms): 504 to 2,562 s each on 16 vCPUs (AMD EPYC, Intel Xeon).", "r²SCAN response to a field in VASP, 4 runs (98 atoms): 1,586 to 3,509 s each on 16 vCPUs (AMD EPYC, Intel Xeon).", "r²SCAN+rVV10 force constants in VASP, 4 runs (98 atoms): 645 to 1,247 s each on 16 vCPUs (AMD EPYC).", "r²SCAN+rVV10 elastic constants in VASP, 6 runs (98 to 101 atoms): 1,203 to 1,482 s each on 16 vCPUs (AMD EPYC).", "HSE06 levels in VASP, 4 runs (98 atoms): 343 to 770 s each on 16 vCPUs (AMD EPYC).", "r²SCAN optical spectrum in VASP, 4 runs (98 atoms): 670 to 1,085 s each on 16 vCPUs (AMD EPYC, Intel Xeon)."]}